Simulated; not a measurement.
{"formula": "Y2Ni4RuGa3", "space_group": "P-4m2", "property": "orbital make-up of the electronic states", "method": {"name": "r²SCAN, with Löwdin's projections of the states", "program": "our DFT code", "known_error": "In our tests on 61 crystals, our DFT code and VASP agreed within 0.05 eV on a centre and 1 point on a share nine times in ten, but another choice of orbitals often changes a share by 10 to 60% of itself, and typically moves a centre by 0.1 eV, or by 0.3 for an early metal's d and 0.7 for a metal's p."}, "notes": ["Our DFT code projects the states on free atoms' orbitals, made orthogonal by Löwdin's method, and our own script averages over energy, so counts and shares are approximate.", "A shell's centre is the mean energy of the middle 80% of its filled states, over all its element's atoms, and its marks are the means around their 10% and 90% points. Its count includes its share of the bonds, so a formally empty shell has one too.", "Energies are from the Fermi level, and states are counted down to −12 eV, or −17 for Y 4d, Ga 4s and Ga 4p. A shell may have gaps between its marks, so its centre is a mean and needn't be a level. Weight in a distant band can pull a mark far out, and the centre too.", "Densities of states are of both spins, and are converged to about 5%, except beside narrow peaks and in dips. Those at the Fermi level are averaged over about 0.1 eV, so beside a steep edge they take in its tail.", "The rest of the states lies in shells that aren't named, such as most elements' outer s, or in no orbital, as between the atoms. Most metals' empty p shells aren't projected on, so their neighbours' counts and shares take in part of that weight.", "The d shell of Y is wide enough to take in part of the neighbours' states, so its weight in the filled states and at the Fermi level can be too high."], "caution": "The crystal's structure or ground state is in some doubt; see the notes after the results.", "structure": {"cell": {"a": 3.914, "c": 10.287}, "sites": [["Y", "2g", 0, 0.5, 0.2516], ["Ni", "1a", 0, 0, 0], ["Ni", "1b", 0.5, 0.5, 0], ["Ni", "2g", 0, 0.5, 0.6392], ["Ru", "1c", 0.5, 0.5, 0.5], ["Ga", "1d", 0, 0, 0.5], ["Ga", "2g", 0, 0.5, 0.8701]], "relaxed_in": "r²SCAN", "starting_structure": "a calculated one from the Alexandria database"}, "values": {"filled_shells": {"Y 4d": {"electrons_per_atom": 2.1, "centre_eV": -2.64, "lower_mark_eV": -6.6, "upper_mark_eV": -0.5}, "Ni 3d": {"electrons_per_atom": 8.8, "centre_eV": -2.14, "lower_mark_eV": -3.4, "upper_mark_eV": -1.0}, "Ru 4d": {"electrons_per_atom": 7.5, "centre_eV": -2.62, "lower_mark_eV": -4.4, "upper_mark_eV": -0.6}, "Ga 4s": {"electrons_per_atom": 1.2, "centre_eV": -7.19, "lower_mark_eV": -8.7, "upper_mark_eV": -3.2}, "Ga 4p": {"electrons_per_atom": 2.5, "centre_eV": -3.05, "lower_mark_eV": -5.4, "upper_mark_eV": -0.8}}, "states_at_the_fermi_level_per_eV_per_atom": 0.59, "mean_states_per_eV_per_atom_in_ranges_from_the_fermi_level": {"−1.5 to 0 eV": 0.92, "−0.3 to 0 eV": 0.55, "0 to 0.3 eV": 0.72, "0 to 1.5 eV": 0.65}, "shares_at_the_fermi_level_percent": {"Ni 3d": 37, "Ru 4d": 20, "Y 4d": 18, "Ga 4p": 18, "Ga 4s": 2, "the rest": 6}, "states_at_the_fermi_level_per_eV_per_atom_of_its_element": {"Y 4d": 0.53, "Ni 3d": 0.55, "Ru 4d": 1.16, "Ga 4s": 0.033, "Ga 4p": 0.35}}, "ground_state": {"method": "r²SCAN", "program": "our DFT code", "energy_above_hull_meV_per_atom": 49, "magnetic_order": "ferrimagnetic", "kind_of_order_is_decided_in_this_method": false}, "notes_on_the_results": {"notes": ["Within 1.5 eV of the Fermi level the density of states, per eV and atom and averaged over about 0.1 eV, is highest (1.97) at the lower end of that range. Within 1.5 eV of the Fermi level it is lowest (0.50) at the upper end of that range.", "The remaining notes are on the crystal's structure and ground state.", "DFT often gives a metal weak moments that the real one lacks, so this one's may not be real."]}, "run_times": {"this_property": ["Our DFT code, r²SCAN single point with density of states (10 atoms, 324 k-points, 2,023-point k-mesh for the density of states, spin-polarised): 81 s on 16 vCPUs (AMD EPYC)."]}}